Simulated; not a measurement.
{"formula": "La2Ag2GeSi", "space_group": "P-6m2", "property": "band gap", "method": {"name": "HSE06, without phonons or spin–orbit coupling", "program": "dft", "known_error": "In our tests HSE06 closed several narrow gaps, of up to 0.3 eV, and an optical one of 0.75 eV. A zero can also be false where the real crystal has a lower symmetry."}, "structure": {"cell": {"a": 4.507, "c": 8.166}, "sites": [["La", "2g", 0, 0, 0.2493], ["Ag", "1c", "1/3", "2/3", 0], ["Ag", "1f", "2/3", "1/3", 0.5], ["Ge", "1d", "1/3", "2/3", 0.5], ["Si", "1e", "2/3", "1/3", 0]], "relaxed_in": "r²SCAN", "starting_structure": "a calculated one from the Open Quantum Materials Database"}, "values": {"band_gap_eV": 0.0}, "ground_state": {"method": "r²SCAN", "program": "dft", "energy_above_hull_meV_per_atom": 4, "band_gap_eV": 0.0, "magnetic_order": "none"}, "run_times": {"this_property": ["HSE06 single point (6 atoms, 144 k-points): 18 s on 16 vCPUs (AMD EPYC)."]}}